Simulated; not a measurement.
{"formula": "KFe(CO3)(PO4)", "space_group": "P2_1", "property": "magnetic ground state among collinear orders", "method": {"name": "r²SCAN+U (U = 2.5 eV on Fe)", "program": "dft", "known_error": "On oxides and halides with a U in our tests, it told rightly whether a magnet has a net moment or is an antiferromagnet in 158 of 184, missed measured ordered moments by 0.3 μB on average, and gave an order to 10 of 11 that really have none. Its competing phases and elements may have used any of our builds. Put on one zero, their energies agreed within 0.13 meV per atom in nine of ten, but about one magnetic run in fifty ended in another state."}, "notes": ["The moments are spins alone, and a site's is that within a sphere whose radius is about 0.4 of its atom's shortest bond.", "A label such as O1 counts that element's sites, in the structure's order.", "In our tests on oxides, the gap in r²SCAN with a U missed measured ones by 0.5 eV on average, and was about as often too wide as too narrow."], "caution": "Some of these results are doubtful; see the notes after them.", "structure": {"cell": {"a": 5.17, "b": 6.394, "c": 10.278, "beta": 91.71}, "sites": [["K", "2a", 0.244, 0, 0.2697], ["Fe", "2a", 0.2081, 0.8833, 0.8697], ["C", "2a", 0.2853, 0.8758, 0.632], ["P", "2a", 0.2822, 0.3775, 0.9394], ["O", "2a", 0.0578, 0.872, 0.6796], ["O", "2a", 0.1326, 0.3735, 0.0662], ["O", "2a", 0.2155, 0.1889, 0.8537], ["O", "2a", 0.2208, 0.5698, 0.8553], ["O", "2a", 0.3253, 0.8757, 0.5141], ["O", "2a", 0.4246, 0.8788, 0.0239], ["O", "2a", 0.4686, 0.8778, 0.7201]], "relaxed_in": "r²SCAN+U (U = 2.5 eV on Fe)", "starting_structure": "a calculated one from the Materials Project"}, "values": {"magnetic_order": "antiferromagnetic", "kind_of_order_is_decided_in_this_method": true, "net_moment_μB_per_formula_unit": 0.0, "site_moments_μB": {"Fe": [3.82, -3.82], "O1": [0.13, -0.13], "O2": [0.08, -0.08], "O3": [0.08, -0.08], "O4": [0.06, -0.06], "O5": [0.16, -0.16], "O6": [0.08, -0.08], "O7": [0.13, -0.13]}, "list_of_orders": [{"order": "the ground state's order (spins opposed in half of the Fe–Fe pairs at 4.73 Å, half at 5.10 Å, none at 5.17 Å and half at 8.46 Å)", "energy_meV_per_magnetic_atom": -15.5}, {"order": "spins opposed in half of the Fe–Fe pairs at 4.73 Å, half at 5.10 Å, all at 5.17 Å and half at 8.46 Å", "energy_meV_per_magnetic_atom": -15.1}, {"order": "spins opposed in all of the Fe–Fe pairs at 4.73 Å, all at 5.10 Å, none at 5.17 Å and none at 8.46 Å", "energy_meV_per_magnetic_atom": -7.1}, {"order": "spins opposed in all of the Fe–Fe pairs at 4.73 Å, all at 5.10 Å, none at 5.17 Å and all at 8.46 Å", "energy_meV_per_magnetic_atom": -7.1}, {"order": "parallel spins", "energy_meV_per_magnetic_atom": 0}]}, "ground_state": {"method": "r²SCAN+U", "program": "dft", "energy_above_hull_meV_per_atom": 85}, "notes_on_the_results": {"notes": ["By their coarse meshes of k-points, the list's energies can be several meV off.", "The crystal's relaxation moved far from the starting structure.", "Started from a learned potential's guess instead, DFT relaxes the crystal into another form, with space group P-1 and 13.18 Å³ per atom, which is 18 meV per atom lower, and which the energy above the hull doesn't count. That form is antiferromagnetic, with moments of up to 3.74 μB within atomic spheres.", "Another structure of this formula, one from the Materials Project in space group P2_1 too, with much the same sites but 12% smaller in volume, lies 10 meV per atom below the crystal.", "Spins are opposed in half of the Fe–Fe pairs at 4.73 Å and in half at 5.10 Å. The spins form alternating (012) layers, 4.0 Å apart.", "This is the lowest state found from 11 collinear starts. The list's distances and energies, per Fe, are from rougher runs with fewer k-points, on the structure relaxed from parallel spins. With the full k-points, and relaxed only where that promised a gain, this state lies 15.5 meV per Fe below parallel spins. Relaxing this order promised next to no gain, so its structure is the one to which the parallel start relaxed. The list leaves out further states, from −5.1 up.", "The electrons with a U may settle in several states, and this is the lowest that a search found in this cell."]}}